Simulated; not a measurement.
{"formula": "Fe(C4H4N8)(SCN)2·2H2O", "space_group": "P-1", "property": "spin–orbit splittings at the band edges", "method": {"name": "r²SCAN with spin–orbit coupling", "program": "dft", "known_error": "In our tests on 11 semiconductors with no atom heavier than tellurium, r²SCAN's split-off energies were typically 5% under the measured ones (in Carrier and Wei, arXiv:cond-mat/0403409), while its gaps are usually too narrow, and its spin splittings have had only one test against measurement (Sakano et al., arXiv:1205.3005)."}, "notes": ["The bands, and so the gap, were made self-consistent with spin–orbit coupling, with no atom moved.", "The crystal has an inversion, which with time reversal keeps every level twofold, so no band's spins are split.", "Coordinates of k are in the reciprocal axes of the conventional cell."], "caution": "The crystal's structure or ground state is in some doubt; see the notes after the results.", "values": {"r²SCAN_gap_without_the_coupling_eV": 0.67, "r²SCAN_gap_with_the_coupling_eV": 0.67, "valence_top_at": "zone-boundary point k = (0, 0, 0.5)", "conduction_bottom_at": "zone-boundary point k = (0.5, 0.5, 0)", "valence_spin_splitting_meV": 0, "valence_spin_splitting_coefficient_α_eV_Å": 0, "conduction_spin_splitting_meV": 0, "conduction_spin_splitting_coefficient_α_eV_Å": 0}, "structure": {"cell": {"a": 5.861, "b": 6.671, "c": 8.668, "alpha": 84.17, "beta": 82.53, "gamma": 70.99}, "sites": [["Fe", "1a", 0, 0, 0], ["C", "2i", 0.0681, 0.7643, 0.7222], ["C", "2i", 0.2396, 0.3575, 0.2497], ["C", "2i", 0.3174, 0.1649, 0.7449], ["O", "2i", 0.3054, 0.7701, 0.041], ["N", "2i", 0.0369, 0.353, 0.3462], ["N", "2i", 0.0559, 0.5608, 0.5139], ["N", "2i", 0.0624, 0.1729, 0.1467], ["N", "2i", 0.1742, 0.1158, 0.835], ["N", "2i", 0.2575, 0.249, 0.1295], ["H", "2i", 0.2295, 0.7998, 0.6717], ["H", "2i", 0.3614, 0.4392, 0.2735], ["H", "2i", 0.3279, 0.764, 0.1518], ["H", "2i", 0.4574, 0.7881, 0.9863], ["S", "2i", 0.4784, 0.7643, 0.3735]], "relaxed_in": "r²SCAN+rVV10", "starting_structure": "a measured one from the Crystallography Open Database"}, "ground_state": {"method": "r²SCAN+rVV10", "program": "dft", "energy_above_hull_meV_per_atom": 336, "magnetic_order": "none"}, "notes_on_the_results": {"notes": ["Without the coupling, the valence edge at the zone-boundary point k = (0, 0, 0.5) has three levels within 245 meV. With it, the second pair of levels there lies 170 meV lower than the first, and the third 261 meV lower. The closest fit to one threefold level has a split-off energy of 77 meV. That doesn't count as a value, since unrelated levels can fit an energy so far under their spread by chance.", "Without the coupling, the conduction edge isn't a threefold level that lies clear of the other bands, so it gets no split-off energy.", "The remaining notes are on the crystal's structure and ground state.", "Its volume ends 8% smaller than in the measured structure from which it began. The calculation leaves out thermal and zero-point expansion.", "An atom of Fe has a shortest bond of 1.90 Å, against 2.11 in the starting structure. So it may have ended in a lower spin state than the real crystal's, and then the structure, moments and gap aren't the real one's.", "At its size, the gap in r²SCAN+rVV10 is typically 20 to 40% too narrow, by our tests, and can be under half the real one."]}, "run_times": {"this_property": ["r²SCAN single point (29 atoms, 32 k-points): 11 s on 4 vCPUs (AMD EPYC).", "r²SCAN single point (29 atoms, 140 k-points): 12 s on 16 vCPUs (AMD EPYC).", "r²SCAN single point with band energies, 3 runs (29 atoms, 80 k-points): from 13 s (bands at 30 k-points) to 19 s (bands at 230 k-points) on 16 vCPUs (AMD EPYC), summing to 47 s.", "r²SCAN+SOC single point with band energies (29 atoms, 60 k-points, with a search for the band edges over many further k-points): 19 s on 16 vCPUs (AMD EPYC).", "Together these used 22 vCPU-minutes."]}}